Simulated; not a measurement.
{"film": "amorphous In–Ga oxide (In:Ga = 3:1)", "defect": "one added H", "method": "Plane-wave PAW DFT in VASP 6.6.1, with the potentials In_d, Ga_d_GW, Zn, O and H, at 450 eV, in a periodic amorphous cell of about 72 metal atoms, made self-consistent at the one k-point (¼, ¼, ¼). Each run begins with a rough one in PBEsol, which in a charged cell gives a BRMIX warning, as it starts from neutral atoms. Every run is a single point at a structure that r²SCAN relaxed in our DFT code, in a cell that a learned potential had quenched. A defect's structure is a minimum from a search about one site. It needn't be the lowest there, nor its charge the stable one. The cell has one defect for about 100 O, and a uniform background cancels any charge. Its O are matched to the perfect film's by the least movement, which also names any vacant site, and a distance from the defect is from the nearest of that site and its H. r²SCAN and LAK are meta-GGAs, and HSE06 is a screened hybrid. A quadrupole coupling, as NMR sees it, is C_Q = eQV_zz/h, where V_zz is the largest principal value in size of the electric field gradient at the nucleus, with the atoms at rest and no spin. η is that tensor's asymmetry, from 0 to 1, and near 1 the sign of C_Q means little. Q is 2.85783 for ²H, −25.58 for ¹⁷O, 772 for ¹¹⁵In, 107 for ⁷¹Ga and 122 for ⁶⁷Zn, in mb (Pyykkö, Mol. Phys. 116, 1328, 2018), the last good to 8%. The cores are frozen, so their polarisation is left out. The atoms described are any H, any hydroxyl's O, the nearest metal to any H on metal and, where electrons are trapped, the nearby metal or pair of metals whose spheres gain most s electrons in r²SCAN. Beside an H, those must also match the metals that hold the electrons in our DFT code. If that leaves no O or no metal, the most changed one is added, which is that within 4 Å whose 1s level the defect moves most, up or down. In, Ga and Zn count as bonded to O within 2.65, 2.35 and 2.5 Å, and to H within 2.45, 2.2 and 2.25, and H to O within 1.3.", "film's_making": "The film is modelled by 8 cubic, periodic and stoichiometric cells of 180 atoms, with no surface and no hydrogen of their own. A learned potential cooled each from a melt, at 10 K/ps from 1,900 to 700 K, at no pressure. r²SCAN relaxed the cells to zero pressure, though a cube keeps a shear stress of about 1 GPa, and aged them: it put a vacancy (neutral, and +2) or a proton at each O, or a hydride beside each metal atom, relaxed, undid that and relaxed again, and kept any form that was over 0.04 eV lower with no O–O or metal–metal bond. A wider search can still find lower ones. A sputtered or ALD film isn't made so, and its structure may differ.", "known_errors": "Against PySCF's r²SCAN with all electrons in 11 small molecules, the gradients at In, Ga and Zn were on average 10 to 12% too small with the usual potentials, and 2 to 4% with semicore ones, which free the next s and p shells. With either they were about 4% too small at O, and 3% too large at H. In four cells of amorphous InGaZnO₄, semicore potentials raised In's by 10%, Ga's by 9% and Zn's by 4%. No value here is corrected for that. In five defects' cells with the usual potentials, a cutoff of 600 eV or four k-points moved an element's in r²SCAN by under 1% on average. No larger cell was tried, and no second code has repeated a film.", "lab_check": "Against seven measured couplings of Zn, Ga and O in crystalline oxides and hydroxides, r²SCAN's median miss was 20%, which misses our bar of 15%, LAK's 20% and HSE06's 18%. r²SCAN's were 20 to 26% too small at three Ga, 43% at the one Zn, and up to 17% too large at three O. With semicore potentials, which we tried afterwards, its median miss was 18%. We found none at In or H, or in a film.", "series": "Quadrupole couplings: added H atoms in amorphous In–Ga oxide (In:Ga = 3:1)", "cell": {"name": "cell 5, site 78", "atoms_with_no_defect": "In54 Ga18 O108", "side_Å": 13.21, "film's_density_g/cm³": 6.51}, "charge": "+1", "hydrogen_is": "a hydroxyl", "atoms_within_4_Å_of_the_defect_or_described_below,_by_their_numbers_in_this_cell,_xyz_in_Å": "H 180: 0.00 0.00 0.00; O 77: 0.90 0.16 0.38; O 111: -1.43 -0.17 -1.20; O 175: -0.03 -2.23 1.21; In 20: 0.51 1.34 2.12; O 78: 1.03 -0.31 -2.32; Ga 67: 2.23 0.72 -1.12; O 157: -2.33 0.06 1.31; Ga 64: 1.79 -1.66 1.14; O 147: -0.77 2.46 0.96; In 41: -0.60 1.37 -2.44; In 11: -0.43 -1.80 -2.24; In 53: -2.68 -1.58 0.06; O 113: 1.24 2.17 -1.90; O 161: 3.14 -0.76 0.03; In 0: -2.75 1.74 -0.10; O 139: -0.05 -0.23 3.40; O 106: -1.44 -3.11 -0.97; In 33: -1.26 -1.84 2.86; O 165: -1.51 3.05 -1.48; O 93: 3.36 1.99 -0.23; O 140: 2.59 1.81 2.41; O 178: 2.13 -3.37 0.33", "nuclei": [{"nucleus": "²H of atom 180", "is": "a hydroxyl's H", "neighbours_(and_how_many_O_each_metal_has)": "nearest O at 0.992 and 1.87 Å; its O has Ga at 2.08 Å (6 O), In at 2.14 Å (5 O), Ga at 2.16 Å (5 O)", "C_Q_MHz": {"r²SCAN": 0.215, "LAK": 0.213, "HSE06": 0.216}, "η": {"r²SCAN": 0.02, "LAK": 0.03, "HSE06": 0.02}}, {"nucleus": "¹⁷O of atom 77", "is": "a hydroxyl's O", "neighbours_(and_how_many_O_each_metal_has)": "Ga at 2.08 Å (6 O), In at 2.14 Å (5 O), Ga at 2.16 Å (5 O); H at 0.992 Å", "from_the_defect_Å": 0.99, "in_the_perfect_film": "Ga at 1.93 Å (6 O), Ga at 1.94 Å (5 O), In at 2.04 Å (5 O)", "moved_from_there_Å": 0.17, "in_the_perfect_film_in_r²SCAN": {"C_Q_MHz": 5.14, "η": 0.31}, "C_Q_MHz": {"r²SCAN": -4.79, "LAK": -5.11, "HSE06": -4.78}, "η": {"r²SCAN": 0.44, "LAK": 0.39, "HSE06": 0.46}}, {"nucleus": "⁷¹Ga of atom 64", "is": "the most changed metal within 4 Å", "neighbours": "O at 1.83, 1.91, 1.93, 1.96 and 2.16 Å; nearest metal In at 3.13 Å", "from_the_defect_Å": 2.69, "in_the_perfect_film": "O at 1.86, 1.93, 1.94, 1.97 and 2.01 Å; nearest metal Ga at 3.13 Å", "moved_from_there_Å": 0.1, "in_the_perfect_film_in_r²SCAN": {"C_Q_MHz": 7.9, "η": 0.69}, "C_Q_MHz": {"r²SCAN": 16.1, "LAK": 16.3, "HSE06": 16.6}, "η": {"r²SCAN": 0.29, "LAK": 0.29, "HSE06": 0.3}}], "other_atoms_within_4_Å": {"columns": "the atom (and its neighbours), its distance from the defect in Å, C_Q in MHz in the perfect film in r²SCAN, the same here in r²SCAN, LAK and HSE06, and η here in r²SCAN", "rows": ["O 111 (In4) 1.87 6.65 4.72 -4.40 5.03 0.97", "O 175 (In2Ga) 2.54 3.64 3.59 3.24 3.84 0.28", "In 20 (5 O) 2.56 279 179 177 187 0.37", "O 78 (In3Ga) 2.56 2.62 2.81 2.58 2.99 0.43", "Ga 67 (6 O) 2.60 9.8 14.5 14.8 15.0 0.52", "O 157 (In3) 2.67 1.78 1.67 1.51 1.80 0.89", "O 147 (In3Ga) 2.75 2.72 2.86 2.71 2.92 0.75", "In 41 (5 O) 2.86 141 149 147 155 0.61", "In 11 (5 O) 2.90 114 -100 -99 -104 0.39", "In 53 (5 O) 3.11 121 -95 -93 -100 0.87", "O 113 (In2Ga) 3.14 5.54 5.65 5.30 5.90 0.54", "O 161 (InGa3) 3.23 2.38 -2.14 -2.04 2.19 1.00", "In 0 (7 O) 3.25 63 73 72 78 0.92", "O 139 (In4) 3.41 -1.48 -1.92 -1.85 -2.01 0.20", "O 106 (In3Ga) 3.56 1.15 1.13 1.10 1.16 0.28", "In 33 (5 O) 3.63 260 -263 -260 -277 0.90", "O 165 (In3Ga) 3.71 -2.71 -2.79 -2.64 -2.88 0.33", "O 93 (In3Ga) 3.91 -1.98 -2.02 -1.95 -2.11 0.15", "O 140 (In4) 3.98 3.20 3.23 3.06 3.38 0.65", "O 178 (In3Ga) 4.00 1.53 1.56 1.44 1.62 0.74"]}, "run_times": ["r²SCAN ground state, with core levels and field gradients, in VASP, 2 runs (180 to 181 atoms): 562 to 611 s each on 16 vCPUs (AMD EPYC, Intel Xeon).", "LAK ground state, with core levels and field gradients, in VASP (181 atoms): 1,443 s on 16 vCPUs (AMD EPYC).", "HSE06 ground state, with core levels and field gradients, in VASP (181 atoms): 4,097 s on 16 vCPUs (AMD EPYC)."]}